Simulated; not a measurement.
{"formula": "FeSi", "space_group": "P2_13", "property": "sound speeds, the Debye temperature, and rough estimates of the thermal conductivity", "method": {"name": "Christoffel's equation for sound, starting from the crystal as relaxed in PBE", "program": "dft", "run_in": "PBE", "by_quantity": ["Debye temperature, longitudinal speed of sound, transverse speed of sound: PBE, from the elastic constants"], "in_general": "The elastic constants, from strained cells in the ground state's own method, give the speeds and the Debye temperature. Cahill's model gives the conductivity of a glass, and Slack's formula a rough one for the crystal, with no scattering calculated and the anharmonicity guessed from Poisson's ratio. In our test on 51 measured crystals, with r²SCAN's elastic constants, Slack's was typically off by a factor of 2.6, either way. The ground state's own program gives the stresses. Our own scripts fit the elastic constants to them, and apply the published formulas."}, "structure": {"cell": {"a": 4.448}, "sites": [["Fe", "4a", 0.1138, 0.1138, 0.1138], ["Si", "4a", 0.4091, 0.4091, 0.4091]], "relaxed_in": "PBE", "starting_structure": "a calculated one from the Materials Project"}, "values": {"longitudinal_sound_speed_of_a_polycrystal_in_km/s": 8.02, "shear_sound_speed_of_a_polycrystal_in_km/s": 4.73, "Debye_mean_of_the_sound_speeds_in_km/s": 5.24, "highest_sound_speed_in_any_direction_in_km/s": 8.19, "lowest_sound_speed_in_any_direction_in_km/s": 4.43, "acoustic_impedance_of_a_polycrystal_in_MRayl": 50.8, "Debye_temperature_from_the_elastic_constants_in_K": 702, "least_lattice_thermal_conductivity_at_300_K_by_Cahill's_model_in_W/(m_K)": 1.46, "lattice_thermal_conductivity_at_300_K_by_Slack's_formula_in_W/(m_K)": 43.0}, "notes_on_the_results": {"notes": ["Sound, from the elastic constants by the DFT code's PBE: in a polycrystal 8.02 km/s lengthwise and 4.73 in shear, from a bulk modulus of 218 GPa, a shear modulus of 142 GPa and a density of 6.34 g/cm³. Its acoustic impedance is 50.8 MRayl.", "The three waves' speeds in km/s are 7.79, 4.95 and 4.95 along a. Over all directions they range from 4.43 to 8.19.", "Debye temperature: 702 K, from a mean speed of 5.24 km/s, which is over the single crystal's directions and weights the slowest waves most.", "Cahill's model gives 1.46 W/(m K) at 300 K for the conductivity that its lattice would have as a glass, which is roughly the least that it could have.", "Slack's formula gives 43 W/(m K) at 300 K, for 8 atoms in the primitive cell and a Grüneisen parameter of 1.42, which is only guessed from Poisson's ratio, 0.23. No scattering of phonons was calculated."]}, "run_times": {"this_calculation": ["PBE relaxation in a fixed cell for the elastic constants, 2 runs (8 atoms, 15×15×15 k-mesh): 99 s (5 steps) and 2.2 min (4 steps) on 16 vCPUs."]}}